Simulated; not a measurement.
{"what": "The least recoil energy that knocks O off a surface, as in sputtering and in the ion step of plasma atomic layer etching", "surface": "TiN(111), with a full layer of O in the places of the next N", "kick": "It's given to the O atom, 25° from the outward normal, towards one azimuth that was drawn at random from those with no atom straight ahead.", "series": "Other records change the material, its ending, the modifier, its coverage, the kicked atoms or the angle.", "method": "Born–Oppenheimer molecular dynamics in plane-wave PAW DFT, with r²SCAN in VASP, a cutoff of 400 eV and no dipole correction. It has a shifted 2×2 mesh, Gaussian smearing of 0.2 eV, whose free energy it follows, and the PAW files N, O and Ti_pv.", "search": "The kicked atoms are given one common velocity, and the rest start still, at 0 K. Velocity Verlet moves them on VASP's forces, with no thermostat and a time step that keeps each move under about 0.1 Å. As bonds stretch, the electrons are solved again from spin-polarised starts, and a lower state is taken. A trial near the threshold then goes back to about where that state became the lower. The energy that it still gains is added to the outward motion of the kicked atoms and their ligands. A trial ends once the leading atom has turned back, or has come clear, with whatever it carries, by 2.5 Å more than the covalent radii's sum and at least 4 Å, or by 0.8 Å less once it's over the whole slab and pulled by under 0.2 eV/Å. One that does neither in 1.6 ps or 700 steps, or that nears the slab's next image, counts as not leaving. One that is clear counts as leaving if it has energy to spare. That is its kinetic energy along the normal, less the binding that remains and the numerical drift of the total energy, of which a hot molecule, or one with atoms that weren't kicked, is charged only its rise's share. The binding comes from the slab and the fragment calculated apart, each neutral and as it stands. Kicks are tried until one that takes it off and one that doesn't lie within 6%. That assumes that a stronger kick never does less, which can fail where the atom runs into others or can take them with it.", "limits": "This is one site and one direction, and counts only the first flight. What leaves is taken to be neutral, and the electrons stay in their lowest state that was found. Their total spin is free to change, which a real flight may be too quick for, and would then cost more. There are no vibrations, which would spread the threshold, and no spin–orbit coupling, which would lower it for a heavy open-shell atom. It isn't the ion energy at which sputtering begins, since an ion passes on only part of its energy, and that has to be turned outwards.", "check_against_measurements": "Three thresholds in r²SCAN were checked against electron-beam damage. A threshold's largest part is the energy to free an atom, which was checked by 24 elements' cohesive energies, without zero-point or spin–orbit terms. In r²SCAN those are a mean of 0.36 eV (6%) off, and the differences between elements 0.51 eV (25%), of which 94% have the right sign. The three thresholds meet the marks that were set beforehand, and those differences miss theirs, of 20%. Neither check has a surface of this sort, so it's unchecked.", "slab": "Ti₄₈N₃₆O₂₄, over 93 Å². The slab was cut from the bulk crystal, with 7 atomic layers, of which 4 are Ti. The lowest 3 are held at the bulk's places. A held layer of O covers its back. The full, ordered layer is an idealised ending. Its lattice is r²SCAN+rVV10's, from our DFT code. Its free atoms were relaxed in r²SCAN in VASP, to a largest force of 0.03 eV/Å.", "threshold_in_r²SCAN": {"no_threshold": "The search was stopped unfinished, for want of computing time. A kick of 10.99 eV took the O off, as O. The threshold may be much lower."}, "the_kicked_atoms": {"about": "In r²SCAN, before the kick. Bonds are judged by distance, up to 1.25 times the covalent radii's sum, but none is counted between a compound's cations, and only one for an H on a non-metal. Bader's charges scatter by about 0.1 e between like atoms.", "kicked_mass_Da": 16.0, "depth_of_the_O_under_the_highest_atom_Å": 0.0, "bonds_to_the_rest_Å": {"O–Ti": [1.95, 1.95, 1.97]}, "Bader_charges_e": {"the_kicked_O": -1.14, "mean_of_the_atoms_that_hold_it": {"Ti": 2.02}}}, "frozen_removal_energy": {"about": "The energy to take the kicked atoms far away with every atom frozen, theirs and the slab's, as single points on the r²SCAN structure. The slab and the free atoms are each neutral, and each the lowest that a few starting spins led to. The other methods start from r²SCAN's electronic states, and only rVV10 has long-range dispersion. Nothing relaxes, so it's more than a desorption energy.", "eV": {"r²SCAN": 8.16, "r²SCAN+rVV10": 8.28, "PBEsol": 8.52, "RPBE": 7.48}, "the_methods": "agree that it costs energy", "spread_eV": 1.04, "spread_%_of_r²SCAN's": 12.7, "moments_in_r²SCAN_μB": {"free O": 2, "the slab that is left": 0.02}}, "trials_in_r²SCAN": [{"kick_eV": 10.99, "outcome": "O leaves", "after_fs": 65, "steps_calculated": 53, "highest_rise_Å": 3.26, "kinetic_energy_along_the_normal_eV": 0.78, "binding_that_remains_eV": 0.06, "spare_eV": 0.64, "gained_by_changes_of_spin_state_eV": 0.04, "drift_of_the_total_energy_%_of_the_kick": 0.7}, {"kick_eV": 12.94, "outcome": "O leaves", "after_fs": 46, "steps_calculated": 44, "highest_rise_Å": 3.28, "kinetic_energy_along_the_normal_eV": 2.55, "binding_that_remains_eV": 0.08, "spare_eV": 2.4, "gained_by_changes_of_spin_state_eV": 0.01, "drift_of_the_total_energy_%_of_the_kick": 0.6}], "the_slowest_flight_that_left": {"about": "In r²SCAN, after the kick of 10.99 eV. The rise, the kinetic energy and the pull are along the normal, for the centre of mass of the kicked atoms with any ligands that hung on them, less any that have broken away. Their moment is that within the PAW spheres, which hold only part of it.", "columns": ["fs", "rise_Å", "kinetic_energy_eV", "the_cell's_potential_energy_eV", "pull_back_eV_per_Å", "moment_μB"], "rows": [[5.62, 0.57, 7.29, 1.89, 5.32, 0.0], [11.17, 1.03, 4.6, 4.64, 5.78, 0.0], [19.2, 1.55, 2.62, 6.57, 2.64, 0.96], [28.82, 2.02, 1.57, 7.72, 1.72, 1.18], [41.73, 2.52, 0.98, 8.43, 0.67, 1.36], [57.88, 3.04, 0.8, 8.75, 0.11, 1.5]], "hardest_pull_eV_per_Å": 5.93, "at_a_rise_of_Å": 0.88, "as_O_comes_clear": {"angle_from_the_normal_deg": 51, "kinetic_energy_of_its_sideways_motion_eV": 1.17, "kinetic_energy_of_the_slab_eV": 0.34, "largest_move_of_an_atom_of_the_slab_Å": 0.39}}, "tests_of_the_method": {"The frozen removal energy in r²SCAN on a shifted 3×3 mesh": {"eV": 8.16, "difference_eV": 0.0, "difference_%": 0.0}}, "structure": {"about": "In Å, with atoms counted from 0.", "cell": [[10.347, 0.0, 0.0], [-5.174, 8.961, 0.0], [0.0, 0.0, 23.2]], "symbols": ["Ti", "Ti", "Ti", "Ti", "Ti", "Ti", "Ti", "Ti", "Ti", "Ti", "Ti", "Ti", "N", "N", "N", "N", "N", "N", "N", "N", "N", "N", "N", "N", "Ti", "Ti", "Ti", "Ti", "Ti", "Ti", "Ti", "Ti", "Ti", "Ti", "Ti", "Ti", "N", "N", "N", "N", "N", "N", "N", "N", "N", "N", "N", "N", "Ti", "Ti", "Ti", "Ti", "Ti", "Ti", "Ti", "Ti", "Ti", "Ti", "Ti", "Ti", "N", "N", "N", "N", "N", "N", "N", "N", "N", "N", "N", "N", "Ti", "Ti", "Ti", "Ti", "Ti", "Ti", "Ti", "Ti", "Ti", "Ti", "Ti", "Ti", "O", "O", "O", "O", "O", "O", "O", "O", "O", "O", "O", "O", "O", "O", "O", "O", "O", "O", "O", "O", "O", "O", "O", "O"], "positions": [[-1.725, 2.987, 2.95], [-1.725, 5.974, 2.95], [-4.312, 7.468, 2.95], [0.862, 1.494, 2.95], [0.862, 4.481, 2.95], [3.449, 0.0, 2.95], [3.449, 2.987, 2.95], [3.449, 5.974, 2.95], [0.862, 7.468, 2.95], [6.036, 1.494, 2.95], [6.036, 4.481, 2.95], [8.623, 0.0, 2.95], [0.0, 2.987, 4.17], [0.0, 5.974, 4.17], [-2.587, 7.468, 4.17], [2.587, 1.494, 4.17], [2.587, 4.481, 4.17], [5.174, 0.0, 4.17], [5.174, 2.987, 4.17], [5.174, 5.974, 4.17], [2.587, 7.468, 4.17], [7.761, 1.494, 4.17], [-2.587, 4.481, 4.17], [0.0, 0.0, 4.17], [-0.862, 1.494, 5.389], [-0.862, 4.481, 5.389], [-3.449, 5.974, 5.389], [1.725, 0.0, 5.389], [1.725, 2.987, 5.389], [-0.862, 7.468, 5.389], [4.312, 1.494, 5.389], [4.312, 4.481, 5.389], [1.725, 5.974, 5.389], [6.898, 0.0, 5.389], [6.898, 2.987, 5.389], [4.312, 7.468, 5.389], [0.863, 1.494, 6.621], [0.863, 4.481, 6.621], [-1.724, 5.975, 6.621], [3.449, 0.0, 6.621], [3.449, 2.987, 6.621], [0.863, 7.468, 6.621], [6.036, 1.494, 6.621], [6.036, 4.481, 6.621], [3.45, 5.974, 6.621], [8.623, 0.0, 6.621], [-1.724, 2.988, 6.621], [-4.311, 7.468, 6.621], [0.0, 0.0, 7.839], [0.0, 2.987, 7.839], [-2.587, 4.48, 7.839], [-2.587, 7.467, 7.839], [2.586, 1.493, 7.839], [0.0, 5.974, 7.839], [5.173, 0.0, 7.839], [5.174, 2.987, 7.839], [2.587, 4.48, 7.839], [2.587, 7.467, 7.839], [7.76, 1.493, 7.839], [5.174, 5.974, 7.839], [1.725, 0.0, 9.087], [1.725, 2.987, 9.087], [-0.862, 4.481, 9.087], [-0.862, 7.468, 9.087], [4.312, 1.493, 9.087], [1.725, 5.974, 9.087], [6.898, 0.0, 9.087], [6.898, 2.987, 9.087], [4.312, 4.481, 9.087], [4.311, 7.468, 9.087], [-0.862, 1.494, 9.087], [-3.449, 5.974, 9.087], [6.042, 7.477, 10.335], [0.868, 1.503, 10.335], [8.629, 2.997, 10.336], [-1.719, 5.984, 10.335], [-1.719, 8.971, 10.335], [0.868, 4.49, 10.335], [0.868, 7.478, 10.336], [6.042, 1.504, 10.336], [3.455, 2.997, 10.335], [3.455, 5.984, 10.336], [3.455, 8.971, 10.336], [6.042, 4.491, 10.335], [-2.589, 7.464, 11.268], [2.585, 1.49, 11.268], [-0.002, 2.983, 11.268], [-0.002, 5.971, 11.268], [5.172, -0.004, 11.268], [2.585, 4.477, 11.268], [2.585, 7.464, 11.268], [7.758, 1.49, 11.268], [5.172, 2.983, 11.268], [5.171, 5.97, 11.268], [-0.003, -0.004, 11.268], [-2.589, 4.477, 11.268], [6.898, 2.987, 2.0], [6.898, 0.0, 2.0], [4.312, 7.468, 2.0], [4.312, 4.481, 2.0], [4.312, 1.494, 2.0], [1.725, 5.974, 2.0], [1.725, 2.987, 2.0], [1.725, 0.0, 2.0], [-0.862, 7.468, 2.0], [-0.862, 4.481, 2.0], [-0.862, 1.494, 2.0], [-3.449, 5.974, 2.0]], "held_atoms": [0, 1, 2, 3, 4, 5, 6, 7, 8, 9, 10, 11, 12, 13, 14, 15, 16, 17, 18, 19, 20, 21, 22, 23, 24, 25, 26, 27, 28, 29, 30, 31, 32, 33, 34, 35, 96, 97, 98, 99, 100, 101, 102, 103, 104, 105, 106, 107], "kicked_atoms": [84], "direction_of_the_kick": [0.097, 0.411, 0.906], "moves_of_over_0.2_Å_by_the_end_of_the_trial_at_10.99_eV": {"Ti 76": [-0.06, -0.05, 0.38], "O 84": [0.71, 2.58, 3.26]}}, "run_times": ["r²SCAN relaxation in VASP (108 atoms): 2,317 s on 32 vCPUs (AMD EPYC).", "single point in VASP (r²SCAN), 6 runs (107 to 108 atoms): 428 to 2,264 s each on 32 vCPUs (AMD EPYC, Intel Xeon).", "single points of a free atom or molecule in VASP, in several spin states (r²SCAN) (1 atoms): 37 s on 16 vCPUs (AMD EPYC).", "a leg of a r²SCAN trajectory in VASP, 11 runs (108 atoms): 4,889 to 19,762 s each on 32 vCPUs (AMD EPYC, Intel Xeon).", "single points in VASP (r²SCAN, r²SCAN+rVV10, PBEsol, RPBE), 2 runs (107 to 108 atoms): 682 to 1,009 s each on 32 vCPUs (AMD EPYC).", "single points of a free atom or molecule in VASP, in several spin states (r²SCAN, r²SCAN+rVV10, PBEsol, RPBE) (1 atoms): 45 s on 16 vCPUs (AMD EPYC).", "r²SCAN single point in VASP, with Bader's charges by critic2 (108 atoms): 552 s on 32 vCPUs (AMD EPYC)."]}